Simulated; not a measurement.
{"step": "CH2C(C)CC* → CH2CCC* + C*", "face": "Ru(0001)", "about": "Part of a network of reactions for the thermal atomic layer deposition of Ru on itself. The slab was cut from the crystal at rev-vdW-DF2's lattice (a = 2.711, c = 4.276 Å), and is 6.4 Å thick, with its lowest 50% of atoms held. In rev-vdW-DF2's tests of this slab with Cl, CO and an adatom, a finer k-mesh than the energies' moved an energy of adsorption by up to 0.01 eV (0.5%), a wider cell (where the site was the same) by 0.01 eV (0.6%), and more held layers by 0.07 eV (3.3%), where the percentages are of those energies' mean size.", "method": "Plane-wave PAW DFT in our DFT code. rev-vdW-DF2 made the structures and vibrations, from starts that learned potentials proposed, and r²SCAN+rVV10, optB88-vdW and RPBE are single points on those structures. optB88-vdW is close kin to rev-vdW-DF2, so their agreement shows little, and RPBE has no dispersion, so it binds large fragments too weakly. A star marks what is adsorbed. Each fragment is alone in its cell on a clean face, where a film that grows is crowded and rough. Energies are electronic, with no zero-point energy unless they say so. The slab is Ru64, with its lowest 32 atoms held, in a cell of 1.02 nm² by 25 Å, with a dipole correction. Its k-mesh is 2×2 shifted for structures and 3×3 shifted for energies, which are extrapolated from a Gaussian smearing of 0.2 eV. Each energy had a search for lower electronic states. rev-vdW-DF2's also tested for a magnet, and the other methods have spin only where it found one. Wavenumbers are with the slab held still, so by the reduced mass the stretch of a bond to one of its atoms is too low, by up to about half where that atom is much the lighter. Reactants and products are each at their lowest found, and apart, from runs that aren't among those timed here. Atoms count as bonded within 1.22 times the sum of their covalent radii plus 0.1 Å, and hollows of different stacking aren't told apart.", "search": "The learned potential PET-MAD began 18 scans and 40 guesses with the bonds half made, and refined the lowest, which it also tried at 24 other places. Another learned potential climbed from 32 copies of the lowest tops. DFT tried 3 of the lowest paths, and a lower one may exist. Moves between sites and conformers are taken to be faster than the step. One calculator jumped between all these structures, which is the likely cause of any warning on its trajectory's energy.", "known_errors": ["Against 15 barriers of small molecules on Ru, Rh, Ir and NiAl, derived from measurements (three are those of functionals that match molecular beams, one of them RPBE), the mean absolute error was 0.41 eV (46% of the mean size) in rev-vdW-DF2, 0.50 (55%) in r²SCAN+rVV10, 0.35 (39%) in optB88-vdW and 0.16 (18%) in RPBE. On average rev-vdW-DF2 put the 7 from the gas 0.56 eV (77%) too low, the 5 splittings on the surface 0.29 eV (31%) too low and the 3 recombinations 0.28 eV (22%) too high. In rev-vdW-DF2, 29 differences between them of over 0.2 eV (0.87 on average) were 58% off, and 86% had the right sign. So rev-vdW-DF2 missed our pass mark (0.2 eV and 25%, with differences under 50% off and 85% right in sign). RPBE met it. Trends between faces are barely tested. No measured case had a halogen, a precursor or a large ligand, or was on Mo or a silicide.", "A random 162 steps were searched again on PET-MAD alone, about three times as hard and from another seed. In rev-vdW-DF2 its top was over 0.1 eV lower (about 14% of a typical barrier) in 24, and that much higher in 11. Only 10 of the lower ones were converged saddles that lead to the products, and those were at most 0.5 eV lower.", "As a test of the program alone, VASP made r²SCAN+rVV10 single points on the same structures for 1099 steps of smaller fragments without spin. Its barriers differed from our DFT code's by a mean 0.004 eV (0.6% of their mean size), and by at most 0.03."], "outcome": "The top is a saddle that was converged on DFT's forces, with a negative curvature along its mode. DFT relaxations from its two sides gave the structures before and after it. Those could stop at 0.05 eV/Å, so either may be a shelf and no true minimum.", "top_above_the_reactants_eV": {"rev-vdW-DF2": 1.26, "r²SCAN+rVV10": 1.39, "optB88-vdW": 1.22, "RPBE": 1.09, "range": "0.30 eV, 24% of their mean size (0.17 eV without RPBE)"}, "reaction_energy_eV": {"rev-vdW-DF2": -0.16, "r²SCAN+rVV10": -0.24, "optB88-vdW": -0.17, "RPBE": -0.15, "range": "0.09 eV, 50% of their mean size (0.08 eV without RPBE)", "signs": "agree"}, "rates": {"about": "By transition-state theory, at kT/h over the highest in free energy of the top and the two sides, with no tunnelling, diffusion or count of equivalent paths. Where two fragments meet, a constant is per site, and is to be multiplied by both coverages. The adsorbate's atoms vibrate harmonically on a rigid slab, with imaginary modes and those under 50 cm⁻¹ raised to that, which understates the entropy of what is loosely bound.", "°C": [200, 300, 400], "forward": {"rev-vdW-DF2_zero_point_change_to_the_top_eV": -0.09, "rev-vdW-DF2_prefactor_over_the_top_at_300_°C_per_s": "2.7e+13", "log10_rate_constant_per_s": {"rev-vdW-DF2": [0.9, 3.1, 4.7], "r²SCAN+rVV10": [-0.6, 1.9, 3.7], "optB88-vdW": [1.3, 3.5, 5.0], "RPBE": [2.7, 4.7, 6.0], "range": [3.3, 2.8, 2.3], "range_without_RPBE": [1.9, 1.6, 1.3]}}, "backward": {"rev-vdW-DF2_zero_point_change_to_the_top_eV": -0.02, "rev-vdW-DF2_prefactor_over_the_top_at_300_°C_per_s": "1.7e+13", "log10_rate_constant_per_s": {"rev-vdW-DF2": [-1.7, 0.9, 2.8], "r²SCAN+rVV10": [-4.0, -0.9, 1.2], "optB88-vdW": [-1.3, 1.2, 3.1], "RPBE": [0.2, 2.6, 4.2], "range": [4.2, 3.5, 3.0], "range_without_RPBE": [2.7, 2.1, 1.9]}}}, "in_rev-vdW-DF2": {"apart": {"CH2C(C)CC*": "C to 3 Ru (×2); C to 2 Ru; C to 1 Ru (×2)", "C*": "C to 3 Ru", "CH2CCC*": "C to 3 Ru (×2); C to 2 Ru; C to 1 Ru"}, "along_the_path": {"before": {"eV_against_the_top_on_the_structures_mesh": -0.41, "parting_C3–C4_Å": 1.51, "bonded": "C to 3 Ru (×3); C to 1 Ru"}, "top": {"eV_against_the_top_on_the_structures_mesh": 0.0, "parting_C3–C4_Å": 1.91, "bonded": "C to 3 Ru (×3); C to 1 Ru"}, "after": {"eV_against_the_top_on_the_structures_mesh": -1.0, "parting_C3–C4_Å": 3.08, "bonded": "C to 3 Ru (×3); C to 1 Ru (×2)"}}, "at_the_top": {"bonds_to_the_slab_Å": {"C1–Ru(s)": [2.02, 2.16, 2.2], "C2–Ru(s)": [2.12, 2.33, 2.45], "C3–Ru(s)": [2.18], "C4–Ru(s)": [1.95, 1.96, 1.99]}, "own_bonds_Å": {"C1–C2": 1.36, "C2–C3": 1.43, "C3–C4": 1.91, "C3–C5": 1.35, "C5–H6": 1.09, "C5–H7": 1.09}, "bader_charge_e": -1.19, "bader_charges_e": {"C1": -0.37, "C2": -0.35, "C3": -0.08, "C4": -0.55, "C5": 0.03, "H6": 0.06, "H7": 0.07}, "work_function_eV": {"clean": 5.3, "with_it": 4.88}, "d_band_centre_of_the_bonded_atoms_when_clean_eV": -1.46, "largest_move_of_a_slab_atom_Å": 0.13, "wavenumbers_cm-1": "351i 105 176 228 279 308 329 447 469 511 531 564 624 786 867 1035 1344 1457 1585 3041 3139", "structure_Å": "C1 0.00 0.00 1.48; C2 -1.04 -0.85 1.67; C3 -2.19 -1.55 2.15; C4 -2.66 -3.11 1.15; C5 -2.75 -1.63 3.38; H6 -2.27 -1.14 4.23; H7 -3.66 -2.20 3.54; Ru(s) 0.02 -1.64 0.02; Ru(s) -1.41 0.80 0.06; Ru(s) 1.29 0.76 0.12; Ru(s) -2.77 -1.50 0.05; Ru(s) -4.14 -3.94 0.11; Ru(s) -1.31 -3.99 0.07"}}, "run_times": ["a search for a fragment's poses with the learned potential PET-MAD (71 atoms): 411 s on 16 vCPUs (AMD EPYC).", "a search for a step's saddles with the learned potential PET-MAD (71 atoms): 369 s on 16 vCPUs (AMD EPYC).", "rev-vdW-DF2 search for a saddle and its ends in our DFT code, with the learned potential PET-MAD choosing the steps, 2 runs (71 atoms): 371 to 428 s each on 16 vCPUs (AMD EPYC).", "rev-vdW-DF2 relaxation of a slab in our DFT code (64 atoms): 29 s on 16 vCPUs (AMD EPYC).", "rev-vdW-DF2 single point on a slab in our DFT code, with a search for lower electronic states, 3 runs (64 to 71 atoms): 18 to 319 s each on 16 vCPUs (AMD EPYC).", "r²SCAN+rVV10 single point on a slab in our DFT code, with a search for lower electronic states, 2 runs (64 to 71 atoms): 115 to 170 s each on 16 vCPUs (AMD EPYC).", "optB88-vdW single point on a slab in our DFT code, with a search for lower electronic states, 2 runs (64 to 71 atoms): 35 to 50 s each on 16 vCPUs (AMD EPYC).", "RPBE single point on a slab in our DFT code, with a search for lower electronic states, 2 runs (64 to 71 atoms): 31 to 46 s each on 16 vCPUs (AMD EPYC).", "searches for saddles and their ends with a learned potential, and not DFT (71 atoms): 19 s on one shared H100.", "rev-vdW-DF2 force constants of an adsorbate by finite differences in our DFT code, 2 runs (71 atoms): 319 to 374 s each on 16 vCPUs (AMD EPYC)."]}